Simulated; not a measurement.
{"material": "amorphous Zr₀.₉Ta₀.₁O₂.₀₅ on Si", "family": "amorphous insulators on silicon, germanium and other cubic channels", "design": {"channel": "Si", "host": "Zr", "guest": "Ta", "share": 0.1, "nitrogen": 0}, "what": "one periodic stack of amorphous Zr₀.₉Ta₀.₁O₂.₀₅ and Si(001), with two interfaces", "formula": "Ta4Zr32O90Si88", "method": "A stack is periodic, with two abrupt interfaces on Si(001), and has no native oxide, interlayer, hydrogen or fixed charge. The insulator has just enough extra anions to take the electrons of the faces' cut bonds. The insulator was melted and quenched between the faces by the learned potential PET-MAD, with every mass set to 25 u, under restraints that keep the channel whole, its back bonds free of anions, the anions apart and the film unpolarised. Then r²SCAN relaxed it for up to about eight steps at one k-point, with the channel's inner planes held, and lined up the two sides by the potentials at their atoms. The insulator's edges are medians over 6 cells of the glass alone, which PET-MAD quenched and r²SCAN relaxed. They are from PBE0 with 1/ε∞ of exact exchange, in one snapshot of PET-MAD's zero-point and 300 K vibrations. The channel's edges are HSE06's at r²SCAN's lattice, with the valence edge raised as spin–orbit coupling raises r²SCAN's. The code is our DFT code, but for the channel's lattice and spin–orbit shift and the glass's ε∞, which are VASP's.", "check_against_measurements": {"summary": "This method failed its check, against internal photoemission from one group on 12 channels and photoemission from seven groups on silicon. Between channels, a change in the insulator's conduction edge over the channel's valence edge was 0.68 eV off (root mean square), where 0.5 was allowed and predicting no change gives 0.70. A change of insulator was 0.69 eV off for electrons, against 0.64, and 0.87 for holes, against 0.92. Without silica, both were about twice as far off as predicting no change. Against internal photoemission, the conduction edges of insulators other than silica lay 0.5 eV too low on silicon, on average, and 0.5 eV too high on germanium. Barriers for holes were 0.7 eV too high on average, and Al₂O₃'s and HfO₂'s on silicon 0.9 to 2.3 eV too high. Nine of the alloy channels weren't compared, SiGe among them. The channel's gap, which the barrier for electrons subtracts, is unchecked, as are the density, the permittivity and the bonds.", "properties": {}}, "caveats": ["The potential feels no long-range field, and it sets where the ions near the interface end up, and so the interface's dipole. Melting eight pairs again in r²SCAN moved their mean barriers by up to 0.7 eV, and the standard errors leave that out.", "A stack has a gap if r²SCAN gives it over 0.3 eV at its one k-point. The others are averaged in, and the mean is unsound if they are the majority.", "By our own rule, a cell is partly crystallised if its cations' strongest Bragg peak is over half a perfect crystal's. Glassy ones have 0.15 to 0.4 of it, and some lie between.", "The hybrid's gaps of these glasses can miss those of real films by about 2 eV either way. Silica's is 9.9 eV against a measured 8.9 (Afanas'ev and Stesmans, 2000)."], "why_null": "On silicon, melts by this potential put the conduction edges of Al₂O₃, AlN and ZrO₂ 0.9 to 1.7 eV below those from internal photoemission, so such melts' barriers are left null where the cations are mostly Al or mostly Zr.", "against_photoemission": "This very pair wasn't compared. In the check's ZrO₂ on Si, the insulator's conduction edge over the channel's valence edge is 0.57 eV below the median of 3 series of measurements (whose values span 1.0 eV), and the barrier for holes is 0.30 eV above the median of 3 series of measurements (whose values span 0.6 eV). This design may miss by another amount.", "this_stack": {"electron_barrier_ev": null, "hole_barrier_ev": null, "r2scan_gap_at_one_k_point_ev": 1.132}, "mean_of_all_stacks": {"electron_barrier_ev": null, "hole_barrier_ev": null, "percent_with_a_gap": 100.0}, "partly_crystallised": false, "strongest_bragg_peak_of_the_cations": 0.353, "mean_atom_of_the_channel_faces": {"bonds_to_insulator_anions": 2.0, "bonds_to_insulator_cations": 0.0, "bonds_along_the_face": 0.0, "share_with_under_four_bonds": 0.0}, "largest_force_left_ev_angstrom": 0.125, "quench_ps": 13.8, "structure_from_learned_potential": {"lattice_angstrom": [[10.88, 0.0, 0.0], [0.0, 10.88, 0.0], [0.0, 0.0, 30.781]], "sites_fractional": [["Si", 0.0168, 0.0113, 0.4478], ["Si", 0.2216, 0.2212, 0.4425], ["Si", 0.989, 0.4669, 0.4464], ["Si", 0.2699, 0.7572, 0.4388], ["Si", 0.4531, 0.9813, 0.4498], ["Si", 0.7622, 0.2757, 0.439], ["Si", 0.5073, 0.5271, 0.4431], ["Si", 0.7235, 0.7222, 0.4447], ["Si", 0.126, 0.3709, 0.3986], ["Si", 0.3658, 0.1183, 0.3983], ["Si", 0.121, 0.8719, 0.4001], ["Si", 0.3807, 0.6296, 0.3931], ["Si", 0.6162, 0.3811, 0.3979], ["Si", 0.8707, 0.1179, 0.4019], ["Si", 0.617, 0.8783, 0.405], ["Si", 0.8758, 0.6186, 0.4025], ["Si", 0.9963, 0.2459, 0.3551], ["Si", 0.2441, 0.995, 0.3534], ["Si", 0.9965, 0.7464, 0.3559], ["Si", 0.2499, 0.4985, 0.354], ["Si", 0.4959, 0.2471, 0.3551], ["Si", 0.7452, 0.9965, 0.3568], ["Si", 0.5062, 0.7571, 0.3531], ["Si", 0.7498, 0.5006, 0.3543], ["Si", 0.125, 0.125, 0.3093], ["Si", 0.375, 0.375, 0.3093], ["Si", 0.125, 0.625, 0.3093], ["Si", 0.375, 0.875, 0.3093], ["Si", 0.625, 0.125, 0.3093], ["Si", 0.875, 0.375, 0.3093], ["Si", 0.625, 0.625, 0.3093], ["Si", 0.875, 0.875, 0.3093], ["Si", 0.0, 0.0, 0.2651], ["Si", 0.25, 0.25, 0.2651], ["Si", 0.0, 0.5, 0.2651], ["Si", 0.25, 0.75, 0.2651], ["Si", 0.5, 0.0, 0.2651], ["Si", 0.75, 0.25, 0.2651], ["Si", 0.5, 0.5, 0.2651], ["Si", 0.75, 0.75, 0.2651], ["Si", 0.125, 0.375, 0.2209], ["Si", 0.375, 0.125, 0.2209], ["Si", 0.125, 0.875, 0.2209], ["Si", 0.375, 0.625, 0.2209], ["Si", 0.625, 0.375, 0.2209], ["Si", 0.875, 0.125, 0.2209], ["Si", 0.625, 0.875, 0.2209], ["Si", 0.875, 0.625, 0.2209], ["Si", 0.0, 0.25, 0.1767], ["Si", 0.25, 0.0, 0.1767], ["Si", 0.0, 0.75, 0.1767], ["Si", 0.25, 0.5, 0.1767], ["Si", 0.5, 0.25, 0.1767], ["Si", 0.75, 0.0, 0.1767], ["Si", 0.5, 0.75, 0.1767], ["Si", 0.75, 0.5, 0.1767], ["Si", 0.125, 0.125, 0.1325], ["Si", 0.375, 0.375, 0.1325], ["Si", 0.125, 0.625, 0.1325], ["Si", 0.375, 0.875, 0.1325], ["Si", 0.625, 0.125, 0.1325], ["Si", 0.875, 0.375, 0.1325], ["Si", 0.625, 0.625, 0.1325], ["Si", 0.875, 0.875, 0.1325], ["Si", 0.001, 0.001, 0.0883], ["Si", 0.2513, 0.2486, 0.087], ["Si", 0.0037, 0.5011, 0.0865], ["Si", 0.2496, 0.7471, 0.0881], ["Si", 0.5036, 0.0, 0.0882], ["Si", 0.7456, 0.2511, 0.0878], ["Si", 0.5049, 0.498, 0.088], ["Si", 0.7527, 0.7449, 0.0881], ["Si", 0.1313, 0.3772, 0.0414], ["Si", 0.3806, 0.1243, 0.043], ["Si", 0.1282, 0.8769, 0.0442], ["Si", 0.3784, 0.6207, 0.0451], ["Si", 0.6303, 0.3808, 0.0405], ["Si", 0.866, 0.1197, 0.0455], ["Si", 0.6291, 0.8711, 0.0453], ["Si", 0.878, 0.6263, 0.0412], ["Si", 0.9789, 0.2606, 0.006], ["Si", 0.2836, 0.9686, 0.001], ["Si", 0.9801, 0.7799, 0.0003], ["Si", 0.2789, 0.4869, 0.9964], ["Si", 0.4842, 0.2723, 0.9993], ["Si", 0.7633, 0.9763, 0.9983], ["Si", 0.4912, 0.7592, 0.0026], ["Si", 0.7823, 0.4791, 0.9942], ["O", 0.7579, 0.0604, 0.7313], ["O", 0.4605, 0.0625, 0.4949], ["O", 0.3871, 0.8618, 0.9887], ["O", 0.0675, 0.9406, 0.7914], ["O", 0.2368, 0.206, 0.7629], ["Zr", 0.1751, 0.7043, 0.5975], ["O", 0.1035, 0.086, 0.8775], ["Zr", 0.2711, 0.9944, 0.8915], ["O", 0.1336, 0.3931, 0.6712], ["O", 0.0666, 0.6647, 0.7679], ["Zr", 0.3814, 0.0659, 0.6461], ["O", 0.3909, 0.1532, 0.8917], ["O", 0.8845, 0.3703, 0.9904], ["O", 0.0818, 0.6325, 0.6704], ["Zr", 0.7283, 0.5914, 0.6192], ["Zr", 0.3881, 0.0828, 0.7642], ["Zr", 0.1231, 0.1225, 0.8114], ["O", 0.529, 0.9847, 0.7967], ["O", 0.363, 0.4157, 0.6519], ["Zr", 0.1268, 0.7713, 0.8154], ["O", 0.7798, 0.667, 0.6775], ["O", 0.1751, 0.5891, 0.8449], ["O", 0.3228, 0.7846, 0.8048], ["O", 0.6909, 0.018, 0.9549], ["O", 0.3485, 0.3827, 0.8411], ["O", 0.43, 0.4878, 0.4862], ["Ta", 0.595, 0.6043, 0.9081], ["O", 0.3617, 0.8637, 0.4601], ["Zr", 0.3847, 0.6783, 0.7562], ["O", 0.0483, 0.2415, 0.6085], ["Zr", 0.2688, 0.5293, 0.5183], ["O", 0.2525, 0.5649, 0.9517], ["O", 0.2966, 0.5157, 0.7524], ["O", 0.5769, 0.6888, 0.6136], ["Zr", 0.8931, 0.2913, 0.6324], ["O", 0.7675, 0.1431, 0.6482], ["O", 0.5403, 0.1791, 0.7487], ["O", 0.685, 0.2582, 0.486], ["O", 0.0063, 0.519, 0.9044], ["O", 0.6195, 0.6192, 0.4584], ["O", 0.2488, 0.1929, 0.6656], ["O", 0.812, 0.7624, 0.762], ["O", 0.5301, 0.452, 0.9106], ["O", 0.527, 0.1902, 0.6572], ["O", 0.2228, 0.6524, 0.4719], ["O", 0.8204, 0.9755, 0.8073], ["Zr", 0.9261, 0.9897, 0.7461], ["Zr", 0.4937, 0.8305, 0.8377], ["Zr", 0.5692, 0.0777, 0.9095], ["O", 0.0259, 0.188, 0.9638], ["O", 0.8735, 0.8789, 0.9864], ["O", 0.3037, 0.6721, 0.5526], ["Zr", 0.1423, 0.6542, 0.9102], ["O", 0.2034, 0.8175, 0.8827], ["Ta", 0.7076, 0.3424, 0.5398], ["O", 0.1025, 0.2974, 0.8378], ["O", 0.4965, 0.6418, 0.7024], ["O", 0.6233, 0.4539, 0.58], ["O", 0.5765, 0.864, 0.6936], ["O", 0.453, 0.932, 0.8926], ["O", 0.1186, 0.1196, 0.4584], ["O", 0.7837, 0.7715, 0.4897], ["Zr", 0.4615, 0.7764, 0.6495], ["Zr", 0.3797, 0.3314, 0.9023], ["O", 0.8006, 0.2368, 0.5729], ["O", 0.0726, 0.3906, 0.7566], ["Zr", 0.2168, 0.3177, 0.6143], ["O", 0.0701, 0.0534, 0.7024], ["O", 0.6655, 0.8452, 0.8618], ["O", 0.4777, 0.6698, 0.8722], ["O", 0.9824, 0.1691, 0.7689], ["Ta", 0.8957, 0.3703, 0.765], ["O", 0.8824, 0.3603, 0.4507], ["Zr", 0.9523, 0.6614, 0.7167], ["O", 0.0919, 0.8509, 0.625], ["Zr", 0.1115, 0.2371, 0.7116], ["O", 0.7452, 0.2745, 0.7687], ["O", 0.7563, 0.5185, 0.9427], ["O", 0.2898, 0.0368, 0.8212], ["O", 0.5583, 0.6931, 0.9607], ["O", 0.2796, 0.273, 0.4882], ["O", 0.8237, 0.6764, 0.5746], ["Zr", 0.0548, 0.2508, 0.9041], ["O", 0.3346, 0.0033, 0.7108], ["O", 0.5309, 0.972, 0.6154], ["O", 0.3126, 0.1453, 0.588], ["O", 0.5301, 0.2213, 0.9524], ["O", 0.7822, 0.9572, 0.5696], ["O", 0.2068, 0.3338, 0.9199], ["Zr", 0.6793, 0.0985, 0.7962], ["O", 0.7359, 0.605, 0.8671], ["Zr", 0.6556, 0.7324, 0.7234], ["Zr", 0.3934, 0.2007, 0.5337], ["O", 0.9062, 0.2877, 0.6996], ["O", 0.314, 0.8944, 0.6374], ["O", 0.6654, 0.3849, 0.6635], ["O", 0.6512, 0.1438, 0.8588], ["O", 0.5615, 0.2234, 0.5676], ["O", 0.9703, 0.7554, 0.8528], ["O", 0.0506, 0.4894, 0.4954], ["O", 0.2693, 0.7529, 0.7139], ["Zr", 0.6807, 0.2193, 0.7029], ["O", 0.888, 0.4422, 0.8227], ["O", 0.8823, 0.4646, 0.6104], ["O", 0.8468, 0.511, 0.7384], ["O", 0.814, 0.4623, 0.5234], ["O", 0.3128, 0.6499, 0.6389], ["O", 0.5579, 0.7242, 0.7825], ["Zr", 0.2021, 0.4377, 0.8092], ["O", 0.8713, 0.3081, 0.8967], ["O", 0.0444, 0.7291, 0.9568], ["O", 0.3802, 0.3772, 0.9821], ["O", 0.9833, 0.8442, 0.7086], ["O", 0.2392, 0.017, 0.9542], ["O", 0.3479, 0.3708, 0.5657], ["Ta", 0.8585, 0.4723, 0.8831], ["Zr", 0.5165, 0.3567, 0.6245], ["Zr", 0.808, 0.7917, 0.8278], ["O", 0.0346, 0.7191, 0.5488], ["Zr", 0.6722, 0.0733, 0.5979], ["O", 0.1349, 0.5081, 0.5806], ["Zr", 0.2412, 0.5421, 0.6854], ["Zr", 0.961, 0.5452, 0.5537], ["O", 0.9714, 0.9516, 0.4934], ["Zr", 0.1565, 0.8894, 0.6823], ["Zr", 0.8846, 0.8394, 0.536]]}, "structure_after_r2scan": {"lattice_angstrom": [[10.88, 0.0, 0.0], [0.0, 10.88, 0.0], [0.0, 0.0, 30.781]], "sites_fractional": [["Si", 0.0181, 0.0129, 0.446], ["Si", 0.2216, 0.2223, 0.4405], ["Si", 0.9891, 0.466, 0.4438], ["Si", 0.2723, 0.7544, 0.4359], ["Si", 0.4519, 0.9789, 0.448], ["Si", 0.7639, 0.2753, 0.4367], ["Si", 0.5139, 0.5253, 0.4388], ["Si", 0.7253, 0.7221, 0.4432], ["Si", 0.1274, 0.372, 0.3969], ["Si", 0.3669, 0.1181, 0.3977], ["Si", 0.1212, 0.8712, 0.4], ["Si", 0.3844, 0.6296, 0.3909], ["Si", 0.62, 0.3797, 0.3956], ["Si", 0.8717, 0.1172, 0.401], ["Si", 0.6183, 0.8791, 0.4051], ["Si", 0.8771, 0.6196, 0.4019], ["Si", 0.9965, 0.2459, 0.3542], ["Si", 0.2441, 0.9947, 0.3531], ["Si", 0.9972, 0.747, 0.3552], ["Si", 0.2514, 0.4994, 0.3529], ["Si", 0.4962, 0.2464, 0.3542], ["Si", 0.7455, 0.9963, 0.3561], ["Si", 0.5088, 0.759, 0.3521], ["Si", 0.7519, 0.5018, 0.3533], ["Si", 0.125, 0.125, 0.3093], ["Si", 0.375, 0.375, 0.3093], ["Si", 0.125, 0.625, 0.3093], ["Si", 0.375, 0.875, 0.3093], ["Si", 0.625, 0.125, 0.3093], ["Si", 0.875, 0.375, 0.3093], ["Si", 0.625, 0.625, 0.3093], ["Si", 0.875, 0.875, 0.3093], ["Si", 0.0, 0.0, 0.2651], ["Si", 0.25, 0.25, 0.2651], ["Si", 0.0, 0.5, 0.2651], ["Si", 0.25, 0.75, 0.2651], ["Si", 0.5, 0.0, 0.2651], ["Si", 0.75, 0.25, 0.2651], ["Si", 0.5, 0.5, 0.2651], ["Si", 0.75, 0.75, 0.2651], ["Si", 0.125, 0.375, 0.2209], ["Si", 0.375, 0.125, 0.2209], ["Si", 0.125, 0.875, 0.2209], ["Si", 0.375, 0.625, 0.2209], ["Si", 0.625, 0.375, 0.2209], ["Si", 0.875, 0.125, 0.2209], ["Si", 0.625, 0.875, 0.2209], ["Si", 0.875, 0.625, 0.2209], ["Si", 0.0, 0.25, 0.1767], ["Si", 0.25, 0.0, 0.1767], ["Si", 0.0, 0.75, 0.1767], ["Si", 0.25, 0.5, 0.1767], ["Si", 0.5, 0.25, 0.1767], ["Si", 0.75, 0.0, 0.1767], ["Si", 0.5, 0.75, 0.1767], ["Si", 0.75, 0.5, 0.1767], ["Si", 0.125, 0.125, 0.1325], ["Si", 0.375, 0.375, 0.1325], ["Si", 0.125, 0.625, 0.1325], ["Si", 0.375, 0.875, 0.1325], ["Si", 0.625, 0.125, 0.1325], ["Si", 0.875, 0.375, 0.1325], ["Si", 0.625, 0.625, 0.1325], ["Si", 0.875, 0.875, 0.1325], ["Si", 0.9995, 0.0025, 0.0882], ["Si", 0.2501, 0.2505, 0.087], ["Si", 0.0021, 0.5025, 0.0867], ["Si", 0.2474, 0.749, 0.0881], ["Si", 0.5016, 0.0026, 0.0883], ["Si", 0.7455, 0.2516, 0.0876], ["Si", 0.5028, 0.5001, 0.0884], ["Si", 0.7503, 0.7475, 0.0884], ["Si", 0.1292, 0.3791, 0.0413], ["Si", 0.3797, 0.1278, 0.0424], ["Si", 0.1258, 0.8785, 0.0437], ["Si", 0.3769, 0.6232, 0.0454], ["Si", 0.627, 0.3822, 0.041], ["Si", 0.8667, 0.1225, 0.0444], ["Si", 0.6271, 0.8749, 0.0455], ["Si", 0.876, 0.6295, 0.0417], ["Si", 0.9775, 0.2657, 0.0048], ["Si", 0.281, 0.9729, 0.0016], ["Si", 0.9758, 0.7825, 0.0002], ["Si", 0.2771, 0.4887, 0.9975], ["Si", 0.4831, 0.2766, 0.9985], ["Si", 0.7616, 0.9792, 0.9987], ["Si", 0.4868, 0.7648, 0.0037], ["Si", 0.7786, 0.4815, 0.9966], ["O", 0.7702, 0.0609, 0.7284], ["O", 0.4582, 0.0616, 0.4933], ["O", 0.384, 0.8667, 0.9879], ["O", 0.0737, 0.9467, 0.7919], ["O", 0.2412, 0.2055, 0.7605], ["Zr", 0.1916, 0.6957, 0.5858], ["O", 0.1112, 0.1017, 0.8758], ["Zr", 0.2717, 0.0012, 0.8928], ["O", 0.145, 0.3994, 0.6683], ["O", 0.0762, 0.6674, 0.7723], ["Zr", 0.3818, 0.0675, 0.6473], ["O", 0.3909, 0.1588, 0.893], ["O", 0.8812, 0.3742, 0.9891], ["O", 0.0973, 0.6439, 0.6817], ["Zr", 0.7356, 0.5909, 0.6196], ["Zr", 0.4039, 0.1006, 0.7649], ["Zr", 0.1332, 0.1244, 0.8095], ["O", 0.536, 0.9884, 0.7952], ["O", 0.374, 0.4157, 0.6486], ["Zr", 0.1305, 0.78, 0.8187], ["O", 0.7904, 0.6486, 0.6799], ["O", 0.1793, 0.5921, 0.8469], ["O", 0.3221, 0.7917, 0.8054], ["O", 0.6893, 0.0219, 0.9548], ["O", 0.3411, 0.3737, 0.8385], ["O", 0.438, 0.4747, 0.481], ["Ta", 0.5876, 0.6143, 0.9083], ["O", 0.3606, 0.8612, 0.4589], ["Zr", 0.3845, 0.6825, 0.758], ["O", 0.058, 0.2501, 0.6004], ["Zr", 0.2739, 0.5117, 0.51], ["O", 0.249, 0.5683, 0.9531], ["O", 0.2971, 0.5193, 0.7528], ["O", 0.5787, 0.6812, 0.6211], ["Zr", 0.9009, 0.287, 0.6262], ["O", 0.7721, 0.1409, 0.6443], ["O", 0.5622, 0.189, 0.7493], ["O", 0.686, 0.2582, 0.4836], ["O", 0.0059, 0.5137, 0.9071], ["O", 0.6214, 0.6191, 0.4567], ["O", 0.2483, 0.1945, 0.6632], ["O", 0.8085, 0.7193, 0.767], ["O", 0.5239, 0.4604, 0.9081], ["O", 0.538, 0.189, 0.6556], ["O", 0.2258, 0.6421, 0.4666], ["O", 0.8249, 0.9602, 0.8021], ["Zr", 0.9384, 0.9907, 0.7427], ["Zr", 0.4945, 0.8402, 0.8373], ["Zr", 0.5717, 0.0844, 0.9097], ["O", 0.0252, 0.2005, 0.9608], ["O", 0.8701, 0.8814, 0.985], ["O", 0.319, 0.6576, 0.5438], ["Zr", 0.1399, 0.6557, 0.9114], ["O", 0.202, 0.8233, 0.884], ["Ta", 0.7106, 0.3421, 0.5373], ["O", 0.0755, 0.3078, 0.831], ["O", 0.4932, 0.625, 0.7045], ["O", 0.6312, 0.4533, 0.5795], ["O", 0.59, 0.845, 0.6973], ["O", 0.454, 0.9399, 0.8922], ["O", 0.12, 0.1205, 0.4571], ["O", 0.7861, 0.7698, 0.4887], ["Zr", 0.4611, 0.7814, 0.6542], ["Zr", 0.3777, 0.3369, 0.9019], ["O", 0.8056, 0.2343, 0.5683], ["O", 0.0828, 0.3929, 0.7535], ["Zr", 0.2243, 0.3194, 0.6112], ["O", 0.0848, 0.0358, 0.7005], ["O", 0.6657, 0.848, 0.8606], ["O", 0.4719, 0.6796, 0.8722], ["O", 0.9933, 0.1711, 0.7657], ["Ta", 0.9175, 0.3617, 0.7779], ["O", 0.884, 0.3587, 0.4491], ["Zr", 0.9534, 0.6434, 0.7237], ["O", 0.0905, 0.8285, 0.6189], ["Zr", 0.1117, 0.2357, 0.7083], ["O", 0.7708, 0.2657, 0.7716], ["O", 0.7499, 0.523, 0.9448], ["O", 0.2978, 0.0422, 0.8213], ["O", 0.5533, 0.701, 0.9609], ["O", 0.2769, 0.2792, 0.4864], ["O", 0.8291, 0.6782, 0.5744], ["Zr", 0.0495, 0.2634, 0.9018], ["O", 0.3791, 0.0196, 0.7114], ["O", 0.5329, 0.9625, 0.6197], ["O", 0.3213, 0.1489, 0.5862], ["O", 0.5337, 0.2315, 0.9511], ["O", 0.7782, 0.9562, 0.5681], ["O", 0.203, 0.3462, 0.9149], ["Zr", 0.6918, 0.0937, 0.7955], ["O", 0.7319, 0.6131, 0.8695], ["Zr", 0.6564, 0.7039, 0.7247], ["Zr", 0.3962, 0.2033, 0.5311], ["O", 0.9251, 0.2671, 0.6908], ["O", 0.3094, 0.9007, 0.6395], ["O", 0.6791, 0.3843, 0.6624], ["O", 0.6572, 0.1399, 0.8576], ["O", 0.5648, 0.2249, 0.566], ["O", 0.9718, 0.7544, 0.8547], ["O", 0.0527, 0.4845, 0.4929], ["O", 0.2957, 0.7627, 0.7101], ["Zr", 0.7004, 0.219, 0.7021], ["O", 0.8836, 0.462, 0.8268], ["O", 0.8885, 0.4639, 0.6075], ["O", 0.864, 0.4814, 0.7402], ["O", 0.8146, 0.4639, 0.5206], ["O", 0.3107, 0.6544, 0.6355], ["O", 0.5545, 0.7232, 0.7835], ["Zr", 0.2015, 0.446, 0.8078], ["O", 0.8622, 0.3122, 0.8956], ["O", 0.0367, 0.7309, 0.9558], ["O", 0.3759, 0.3785, 0.9803], ["O", 0.9693, 0.8325, 0.7106], ["O", 0.2354, 0.023, 0.9547], ["O", 0.3452, 0.373, 0.5609], ["Ta", 0.8513, 0.4791, 0.889], ["Zr", 0.53, 0.355, 0.6245], ["Zr", 0.8086, 0.7814, 0.8289], ["O", 0.0384, 0.7174, 0.5418], ["Zr", 0.6685, 0.0683, 0.5976], ["O", 0.1375, 0.5141, 0.5775], ["Zr", 0.2573, 0.5407, 0.6839], ["Zr", 0.9621, 0.5469, 0.5504], ["O", 0.9705, 0.9547, 0.4919], ["Zr", 0.1418, 0.8525, 0.6774], ["Zr", 0.8865, 0.8406, 0.5342]]}, "definitions": "The barrier for holes is the channel's valence edge less the insulator's, and that for electrons is the insulator's conduction edge less the channel's. By our own rule, the glass's valence edge passes over one filled level for every 20 anions, which in oxides usually puts it 0.2 to 0.7 eV under the highest, and with nitrogen can put it further. Its conduction edge passes over up to as many empty levels that are spread over fewer than ten atoms.", "run_times": ["r²SCAN and HSE06 on the channel's crystal in our DFT code (8 atoms): 26 s on 16 vCPUs (Intel Xeon).", "melt, quench and vibrations of the glass with PET-MAD, 6 runs (107 atoms): 2,308 to 2,404 s each on 4 vCPUs (AMD EPYC).", "r²SCAN relaxation of the glass in our DFT code, 6 runs (107 atoms): 113 to 614 s each on 16 vCPUs (AMD EPYC, Intel Xeon).", "levels of the glass in our DFT code, once with HSE06 and twice with dielectric-dependent PBE0, 6 runs (107 atoms): 336 to 632 s each on 16 vCPUs (AMD EPYC, Intel Xeon).", "melt and quench of the insulator on the channel with PET-MAD, 10 runs (214 atoms): 553 to 1,282 s each on 16 vCPUs (AMD EPYC, Intel Xeon).", "r²SCAN relaxation of the stack in our DFT code, 10 runs (214 atoms): 84 to 175 s each on 16 vCPUs (AMD EPYC, Intel Xeon)."]}